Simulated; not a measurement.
{"title": "The residual resistivity of Mo3Al (A15) with vacancies on sites of Mo, 6.2 for each 100 of all its sites, which is 8% of its Mo sites", "composition, at.%": {"Al": 26.7, "Mo": 73.3}, "the perfect crystal": "Mo3Al (A15), Pm-3n (223)", "series": ["The residual resistivity of Mo3Al (A15) with vacancies on sites of Mo", "The residual resistivity of Mo3Al (A15) with defects, about 6 for each 100 of all the crystal's sites", "The residual resistivity of aluminides with vacancies on sites of the other element, about 6 for each 100 of all the crystal's sites"], "method": "The Kubo–Greenwood formula, summed by our own script on the levels and velocities of plane-wave PAW DFT in VASP 6.6.1, in r²SCAN, PBEsol and LDA, all on structures that PBEsol relaxed at 400 eV on 2×2×2 k-points. Each method has one self-consistent run on each cell, on 8 other inequivalent k-points, at 400 eV, with a Gaussian smearing of 0.1 eV and the PBE PAW datasets Al and Mo. The runs have no spin, and no moments were tried. A periodic cell conducts perfectly by itself, so each one's conductivity, as a mean over directions, was summed with an added scattering rate η of 0.1 to 0.5 eV (a Lorentzian's half width), and fitted to 1/(ρ + aη) + cη. The result is the cells' mean ρ, and the extrapolation is our own. The atoms are at rest, so it leaves out phonons, as well as grain boundaries, surfaces, spin–orbit coupling and localisation beyond the cell.", "structures found by": "Three supercells of different shapes each had 48 Al and 144 Mo sites. In each, 12 random Mo atoms were taken out. Each cell was shaken and relaxed on the learned potential PET-MAD, and PBEsol then relaxed its atoms and its cell. The disorder is frozen in, and wasn't annealed. We didn't calculate whether the crystal would hold so much, or would hold it in this form, so a real film may instead have other defects, clusters or a second phase.", "our tests": "We compared about 680 of our results with about 3 defects for each 100 sites, in PBEsol, with the dilute limit by another method and program, which they needn't match exactly. In hosts with ample carriers, about 530 defects with no spin gave a median of 0.99 times that limit, with four fifths between 0.78 and 1.22 times, and all between 0.3 and 2.5. Another 70 weak scatterers, whose limit is under 5 µΩ·cm, gave 0.8 to 2.3 times, and 34 that were run with spin 0.2 to 1.9. In semimetals and other hosts with few carriers, 46 gave 0.1 to 3.3 times. That leaves out the cases that we call unresolved and ten whose guests lay in another place, and no larger amount was compared. The functionals share these errors, so their spread is no bound on them.", "lab check": "This method narrowly passed its lab check on crystals. r²SCAN (or PBEsol, for three with moments) was off by a factor of 1.32 on average, where our limit for passing is 1.35, against the measured residual resistivities of 21 crystals with 2 to 26% of vacancies or solutes. It gave 0.6 to 1.3 times the measured value, but 3.5 times for one nitride whose perfect crystal is unstable. It put in the right order all ten pairs that differ only in amount, and whose measured values differ by over 20%. None had interstitials or exchanged atoms, and none was of NiAl, TiN, Ru, Mo, Rh or Ir.", "results": {"r²SCAN": {"the residual resistivity, in µΩ·cm": 156, "the same from each cell alone, µΩ·cm": [148, 157, 163], "the same from η of 0.2 to 0.6 eV, µΩ·cm": 154, "the same for the perfect crystal, which should give zero, µΩ·cm": 5.1, "states at the Fermi level, per eV and atom": 0.51, "the perfect crystal's states there": 0.4}, "PBEsol": {"the residual resistivity, in µΩ·cm": 152, "the same from each cell alone, µΩ·cm": [146, 153, 157], "the same from η of 0.2 to 0.6 eV, µΩ·cm": 150, "the same for the perfect crystal, which should give zero, µΩ·cm": 6.0, "states at the Fermi level, per eV and atom": 0.54, "the perfect crystal's states there": 0.4}, "LDA": {"the residual resistivity, in µΩ·cm": 151, "the same from each cell alone, µΩ·cm": [146, 152, 156], "the same from η of 0.2 to 0.6 eV, µΩ·cm": 149, "the same for the perfect crystal, which should give zero, µΩ·cm": 6.0, "states at the Fermi level, per eV and atom": 0.55, "the perfect crystal's states there": 0.4}}, "the methods' range, as % of their mean": 3, "the resistivity over the number of defects for each 100 of all the sites, µΩ·cm": {"r²SCAN": 25, "PBEsol": 24, "LDA": 24}, "the relaxed cells, in PBEsol": {"density, g/cm³": 8.31, "the perfect crystal's density, g/cm³": 8.84, "swelling over the perfect crystal with as many sites, % by volume (unsure by 0.5 points or more)": -1.7, "the largest principal strain of any cell against the perfect crystal, at equal volumes, % (unsure by up to 2 points)": 0.4, "rms move of the atoms from their sites, Å": 0.07, "shortest and typical distance from an atom of the first element to the nearest of the second, Å": {"Al–Al": [3.93, 4.1], "Al–Mo": [2.62, 2.68], "Mo–Mo": [2.34, 2.44]}}, "the first cell": {"vectors, Å": [[-0.003, -9.755, -9.74], [-0.01, -9.763, 9.748], [-14.697, -0.01, 0.005]], "atoms, Å": [["Al", -9.79, -14.64, 0.05], ["Al", -7.38, -12.13, 2.39], ["Al", -9.85, -9.7, -4.81], ["Al", -7.34, -7.33, -2.46], ["Al", -9.73, -9.81, 0.01], ["Al", -7.28, -7.33, 2.43], ["Al", -9.87, -9.81, 4.86], ["Al", -7.31, -7.31, 7.29], ["Al", -9.85, -4.96, -4.81], ["Al", -7.36, -12.21, 7.32], ["Al", -9.8, -4.92, -0.01], ["Al", -7.35, -2.45, 2.45], ["Al", -9.83, -4.89, 4.87], ["Al", -7.36, -12.16, -2.36], ["Al", -9.79, -9.76, -9.71], ["Al", -7.33, -17.06, 2.42], ["Al", -4.93, -14.64, 0.02], ["Al", -2.51, -12.12, 2.43], ["Al", -4.9, -9.7, -4.81], ["Al", -2.55, -7.32, -2.47], ["Al", -4.89, -9.82, 0.07], ["Al", -2.54, -7.36, 2.47], ["Al", -4.88, -9.6, 4.85], ["Al", -2.46, -17.08, -2.41], ["Al", -4.89, -4.93, -4.81], ["Al", -2.45, -12.19, 7.31], ["Al", -4.9, -4.91, 0.0], ["Al", -2.46, -2.45, 2.43], ["Al", -4.91, -5.08, 4.86], ["Al", -2.46, -12.21, -2.44], ["Al", -4.92, -9.74, -9.72], ["Al", -2.32, -17.07, 2.44], ["Al", -0.01, -14.83, -0.01], ["Al", -12.27, -12.1, 2.56], ["Al", -14.66, -9.71, -4.9], ["Al", -12.21, -7.33, -2.64], ["Al", -14.7, -9.76, 0.0], ["Al", -12.25, -7.32, 2.43], ["Al", -14.62, -9.82, 4.87], ["Al", -12.31, -17.07, -2.38], ["Al", -14.64, -4.98, -4.91], ["Al", -12.26, -12.13, 7.21], ["Al", -14.69, -4.88, -0.02], ["Al", -12.24, -2.47, 2.44], ["Al", -14.67, -4.91, 4.89], ["Al", -12.26, -12.22, -2.43], ["Al", -0.02, -19.31, 0.0], ["Al", -12.38, -7.32, -7.12], ["Mo", -8.6, -14.62, 2.5], ["Mo", -6.12, -14.62, 2.48], ["Mo", -9.87, -12.23, 1.24], ["Mo", -9.79, -12.25, 3.68], ["Mo", -7.35, -13.34, 0.03], ["Mo", -8.57, -9.76, -2.44], ["Mo", -6.13, -9.77, -2.4], ["Mo", -9.82, -7.36, -1.34], ["Mo", -7.35, -6.11, -4.89], ["Mo", -7.35, -8.54, -4.89], ["Mo", -8.52, -9.72, 2.45], ["Mo", -6.07, -9.77, 2.44], ["Mo", -9.79, -7.35, 1.15], ["Mo", -9.8, -7.35, 3.63], ["Mo", -7.36, -6.17, -0.02], ["Mo", -7.32, -8.64, -0.02], ["Mo", -8.59, -9.75, 7.31], ["Mo", -6.12, -9.77, 7.32], ["Mo", -9.82, -7.34, 6.11], ["Mo", -9.78, -17.07, -1.2], ["Mo", -7.47, -6.12, 4.86], ["Mo", -7.44, -8.54, 4.86], ["Mo", -8.58, -4.88, -2.42], ["Mo", -6.13, -4.87, -2.4], ["Mo", -9.78, -12.23, 6.09], ["Mo", -9.82, -2.45, -1.22], ["Mo", -7.33, -10.96, 4.89], ["Mo", -7.37, -13.42, 4.87], ["Mo", -8.58, -4.91, 2.42], ["Mo", -6.13, -4.87, 2.41], ["Mo", -9.8, -2.45, 1.22], ["Mo", -9.8, -12.18, -6.07], ["Mo", -7.35, -1.23, 0.01], ["Mo", -7.35, -3.68, 0.0], ["Mo", -8.58, -14.64, -2.43], ["Mo", -6.13, -14.61, -2.42], ["Mo", -9.78, -12.21, -3.65], ["Mo", -9.84, -12.23, -1.2], ["Mo", -7.36, -10.99, -4.86], ["Mo", -7.34, -13.43, -4.85], ["Mo", -8.59, -9.76, -7.26], ["Mo", -6.12, -9.76, -7.28], ["Mo", -9.81, -17.07, 1.33], ["Mo", -9.7, -7.32, -6.08], ["Mo", -7.36, -15.8, 0.01], ["Mo", -7.36, -18.29, 0.01], ["Mo", -3.67, -14.65, 2.46], ["Mo", -1.22, -14.55, 2.44], ["Mo", -4.94, -12.23, 1.25], ["Mo", -4.95, -12.22, 3.68], ["Mo", -2.42, -10.98, -0.03], ["Mo", -2.43, -13.42, 0.01], ["Mo", -3.71, -9.79, -2.39], ["Mo", -1.24, -9.76, -2.46], ["Mo", -4.93, -7.35, -1.21], ["Mo", -2.43, -6.09, -4.89], ["Mo", -2.43, -8.54, -4.9], ["Mo", -1.32, -9.73, 2.46], ["Mo", -4.92, -7.35, 1.17], ["Mo", -2.42, -6.11, 0.0], ["Mo", -2.44, -8.53, -0.02], ["Mo", -3.7, -9.76, 7.33], ["Mo", -1.22, -9.77, 7.29], ["Mo", -4.91, -17.06, -1.3], ["Mo", -2.36, -6.12, 4.88], ["Mo", -2.32, -8.53, 4.91], ["Mo", -3.68, -4.85, -2.41], ["Mo", -1.22, -4.89, -2.47], ["Mo", -4.91, -12.17, 6.08], ["Mo", -4.89, -2.43, -1.22], ["Mo", -2.46, -10.94, 4.89], ["Mo", -2.45, -13.41, 4.87], ["Mo", -3.68, -4.88, 2.42], ["Mo", -1.23, -4.91, 2.43], ["Mo", -4.91, -2.44, 1.23], ["Mo", -4.9, -12.21, -6.06], ["Mo", -2.42, -1.2, -0.01], ["Mo", -2.45, -3.65, 0.0], ["Mo", -3.7, -14.66, -2.42], ["Mo", -1.23, -14.64, -2.44], ["Mo", -4.92, -12.23, -3.66], ["Mo", -4.87, -12.23, -1.22], ["Mo", -2.46, -10.98, -4.86], ["Mo", -2.47, -13.44, -4.87], ["Mo", -3.67, -9.74, -7.29], ["Mo", -1.21, -9.83, -7.3], ["Mo", -4.9, -17.07, 1.25], ["Mo", -4.9, -7.32, -6.04], ["Mo", -2.56, -15.87, 0.02], ["Mo", -2.56, -18.27, 0.03], ["Mo", -13.48, -14.51, 2.42], ["Mo", -11.06, -14.64, 2.5], ["Mo", -0.01, -12.21, 1.21], ["Mo", -0.05, -12.23, 3.67], ["Mo", -12.26, -11.0, 0.01], ["Mo", -12.29, -13.43, 0.05], ["Mo", -13.47, -9.77, -2.45], ["Mo", -11.02, -9.82, -2.37], ["Mo", -0.11, -7.33, -3.66], ["Mo", 0.0, -7.32, -1.3], ["Mo", -13.53, -9.72, 2.41], ["Mo", -11.03, -9.72, 2.38], ["Mo", -0.03, -7.31, 1.21], ["Mo", -14.7, -7.34, 3.69], ["Mo", -12.27, -6.14, -0.05], ["Mo", -12.25, -8.53, -0.04], ["Mo", -13.49, -9.74, 7.35], ["Mo", -11.04, -9.71, 7.35], ["Mo", -14.7, -7.36, 6.19], ["Mo", -12.24, -6.17, 4.89], ["Mo", -12.26, -8.6, 4.88], ["Mo", -13.46, -4.87, -2.47], ["Mo", -11.04, -4.83, -2.4], ["Mo", -0.01, -12.24, 6.08], ["Mo", -14.68, -2.43, -1.21], ["Mo", -12.27, -13.49, 4.89], ["Mo", -13.48, -4.9, 2.44], ["Mo", -11.03, -4.9, 2.43], ["Mo", 0.0, -2.42, 1.19], ["Mo", -0.02, -12.21, -6.08], ["Mo", -12.28, -1.21, 0.01], ["Mo", -12.25, -3.65, -0.04], ["Mo", -13.49, -14.63, -2.43], ["Mo", -11.03, -14.66, -2.42], ["Mo", -0.02, -12.19, -3.65], ["Mo", -0.01, -12.21, -1.2], ["Mo", -12.26, -10.9, -4.86], ["Mo", -12.26, -13.38, -4.86], ["Mo", -13.49, -9.86, -7.34], ["Mo", -11.05, -9.75, -7.26], ["Mo", -12.15, -15.91, 0.08], ["Mo", -12.16, -18.25, 0.07]]}, "run_times": ["relaxations with the learned potential PET-MAD, and not DFT, 4 runs (180 to 192 atoms): 30 to 44 s each on 4 vCPUs (AMD EPYC, Intel Xeon).", "PBEsol relaxation, in VASP, 4 runs (180 to 192 atoms): 812 to 2,225 s each on 32 vCPUs (AMD EPYC, Intel Xeon).", "r²SCAN single point with optical matrix elements, in VASP, 6 runs (180 to 192 atoms): 1,149 to 2,596 s each on 32 vCPUs (AMD EPYC, Intel Xeon).", "PBEsol single point with optical matrix elements, in VASP, 6 runs (180 to 192 atoms): 1,103 to 1,885 s each on 32 vCPUs (AMD EPYC, Intel Xeon).", "LDA single point with optical matrix elements, in VASP, 6 runs (180 to 192 atoms): 914 to 2,714 s each on 32 vCPUs (AMD EPYC, Intel Xeon)."]}